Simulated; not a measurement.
{"formula": "CsLaCuCl5", "space_group": "C2/c", "property": "Bader charges", "method": {"name": "r²SCAN+rVV10, with Bader's analysis of the density", "program": "our DFT code", "known_error": "In our tests on over 100 crystals, our DFT code's and VASP's mean charges of an element differed by 0.01 e in the median, and by about 0.3 e at most, in perchlorates, where our DFT code's match a calculation with all the electrons."}, "notes": ["A Bader charge is not an oxidation state: in a salt it's usually smaller, and in an alloy it also counts how the atoms share the space.", "Our own script averages the atoms' charges, and gives any maximum of the density on a bond between two like atoms of a non-metal or metalloid to those atoms.", "The remaining notes are on the crystal's structure and ground state.", "r²SCAN binds monovalent Cu in halides too weakly against divalent Cu and the metal, by 0.3 to 0.5 eV for each Cu atom in our tests against measurement. So it makes the real CuCl, CuBr and CuI unstable, and halides with less Cu too stable.", "r²SCAN+rVV10 puts Cu's and Ag's filled d levels too high, so such a compound's gap is typically 1 to 2 eV too narrow, and can close."], "structure": {"cell": {"a": 8.931, "b": 12.105, "c": 10.185, "beta": 110.52}, "sites": [["Cs", "4e", 0, 0.3608, 0.25], ["La", "4a", 0, 0, 0], ["Cu", "4e", 0, 0.6878, 0.25], ["Cl", "4e", 0, 0.0879, 0.25], ["Cl", "8f", 0.1081, 0.2071, 0.6146], ["Cl", "8f", 0.1897, 0.4145, 0.9269]], "relaxed_in": "r²SCAN+rVV10", "starting_structure": "a calculated one from the Alexandria database"}, "values": {"mean_charges_e": {"Cs": 0.88, "La": 2.1, "Cu": 0.68, "Cl": -0.73}, "mean_basin_volumes_Å3": {"Cs": 38.9, "La": 20.9, "Cu": 15.5, "Cl": 34.9}}, "ground_state": {"method": "r²SCAN+rVV10", "program": "our DFT code", "energy_above_hull_meV_per_atom": 107, "magnetic_order": "none"}, "notes_on_the_results": {"notes": ["The basins leave out 3% of the cell, where the density is under 0.001 electrons per bohr³."]}, "run_times": {"this_property": ["Our DFT code, r²SCAN+rVV10 single point with Bader charges (16 atoms, 84 k-points): 22 s on 16 vCPUs (Intel Xeon)."]}}